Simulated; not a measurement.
{"formula": "Hf3Ni4Sb2As2", "space_group": "I-42m", "property": "refractive index and optical absorption", "method": {"name": "r²SCAN by independent particles, moved to HSE06's gap, without excitons, local fields, phonons or spin–orbit coupling", "program": "dft", "known_error": "In our tests on 54 crystals with direct gaps over 1.2 eV, it missed the refractive index measured below the gap by 3% on average, while Abbe numbers were about a quarter too high, and absorption near the edge was often only half the measured."}, "notes": ["If p, d or f levels of Sb form a band edge, spin–orbit coupling mixes them, which can brighten a weak or forbidden transition, though not one that parity forbids.", "The onsets share the error of HSE06's gap. In our tests on eight compounds of Cr, Fe, Co or Ni without moments, HSE06's gap was always wider than the measured one, by 0.5 to 2.3 eV, about as much as it lay above plain r²SCAN's.", "Coordinates of k are in the reciprocal axes of the conventional cell."], "caution": "Some of these results are doubtful; see the notes after them.", "values": {"refractive_index_at_long_wavelengths": 4.07, "electronic_permittivity": 16.6, "refractive_index_at_589_nm": 4.61, "refractive_index_at_589_nm_by_polarisation": {"across c": 4.65, "along c": 4.55}, "birefringence_at_long_wavelengths": 0.125, "birefringence_at_589_nm": 0.098, "abbe_number": null, "onset_of_direct_absorption_at_1_per_μm_eV": 1.31, "onset_above_band_gap_eV": 0.67, "onset_of_direct_absorption_at_10_per_μm_eV": 1.64, "direct_absorption_at_589_nm_per_μm": 30, "efficiency_of_an_ideal_solar_cell_0.5_μm_thick_by_direct_absorption_percent": 11.5}, "structure": {"cell": {"a": 5.969, "c": 11.409}, "sites": [["Hf", "2a", 0, 0, 0], ["Hf", "4d", 0, 0.5, 0.25], ["Ni", "8i", 0.2431, 0.2431, 0.1229], ["Sb", "4e", 0, 0, 0.2647], ["As", "4c", 0, 0.5, 0]], "relaxed_in": "r²SCAN", "starting_structure": "a calculated one from the Open Quantum Materials Database"}, "ground_state": {"method": "r²SCAN", "program": "dft", "energy_above_hull_meV_per_atom": 49, "magnetic_order": "none"}, "notes_on_the_results": {"notes": ["Every transition is moved up by 0.27 eV, which makes the least direct gap 1.31 eV, as in HSE06. The band gap in HSE06 is 0.64 eV, and without phonons nothing is absorbed between the two.", "The transition across r²SCAN's least direct gap, at a point near k = (0.07, 0, 0.44), is weak: its Kane energy 2|p|²/m is 0.40 eV, as a mean over polarisations (0.28 across c and 0.65 along c). The first transition at that point whose mean Kane energy is 1 eV or more lies 1.42 eV higher.", "Up to 8 eV, the mean ε₂, smoothed by 0.1 eV, has a peak of 19 at 2.9 eV.", "Light of 589 nm lies above the direct gap, so the index there is the real part of a complex one, which we haven't tested and which can change fast with the wavelength. The mean index doesn't rise from 656 nm to 486, where it is 5.02 and 4.50, so it has no Abbe number.", "Sunlight (AM1.5G) offers 61.2 mA/cm² above the band gap of 0.64 eV, of which a film 500 nm thick on a mirror, with no reflection at its front, absorbs 35.6 by direct transitions. With only the radiative loss of a perfect absorber with that gap, a film's efficiency would be 11.5%. With so indirect a gap a real film also absorbs with a phonon's help, as silicon does, and could be far more efficient.", "Spin–orbit coupling, which is left out, narrows the least direct gap by 0.07 eV, and may move the onsets by as much.", "The remaining notes are on the crystal's structure and ground state.", "Without spin–orbit coupling, a narrow gap in r²SCAN of a compound of Sb, Te, Hg or Tl can be too wide as well as too narrow."]}, "run_times": {"this_property": ["HSE06 single point with band energies (11 atoms, 75 k-points, bands at 10 k-points): 46 s on 16 vCPUs (AMD EPYC).", "r²SCAN single point with independent-particle optics (11 atoms, 147 k-points, 181 bands, k·p interpolation between the k-points): 85 s on 4 vCPUs (AMD EPYC).", "r²SCAN single point with independent-particle optics (11 atoms, 147 k-points, 1 k-point for the optics, 51 empty bands): 33 s on 4 vCPUs (AMD EPYC).", "Together these used 20 vCPU-minutes."]}}